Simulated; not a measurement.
{"film": "amorphous SiBCN with 8% H", "guest": "Mg", "charge": "0", "method": "Plane-wave PAW DFT in our DFT code, at Γ, in fixed periodic cells with one added atom of the guest. Many starts were proposed by a learned potential, and r²SCAN found every structure here, with a cutoff of 330 eV, coarse grids and a held total spin. Energies are single points at those structures, with a free spin and the program's search for lower electronic states, in r²SCAN, r²SCAN+rVV10 and PBEsol at 570 eV, and in HSE06 and DD-PBE0 at 510 eV. (The cutoffs are smooth, and the program's warnings quote their upper ends, 10% higher.) Another method may prefer another site, spin or path than r²SCAN's. DD-PBE0 is PBE0 with 1/ε∞ of exact exchange, here 0.27. A full shell with a wide gap was tested for a magnetic state only in r²SCAN. There is no spin–orbit coupling, and no thermal or zero-point term. A cell's highest filled and lowest empty Kohn–Sham levels are given where they lie at the guest, shifted for its images, which can put them outside the gap.", "cells": "The film is modelled by 5 periodic cells, with no surface, which were chosen from 12 for a low energy and a wide gap. Each was built from chosen groups, with no dangling bond, by Wooten, Winer and Weaire's bond switching on our own rough springs, at a chosen 2.3 g/cm³, so its chemistry is assumed, and a deposited film has more defects. The learned potential PET-MAD-S 1.6 then relaxed each, with or without a brief anneal, and kept whichever of 20 or more local disturbances lowered it, and r²SCAN+rVV10 relaxed it to zero stress. This record uses 3 of them. Once relaxed, the first has a threefold Si, a twofold B and two threefold C, and the second a twofold N.", "check_against_measurements": "This film and charge haven't been checked. In the method's main check, which it missed, singly charged ions' barriers in SiO₂ and As₂Se₃ were about a quarter too low. Six looser comparisons were from 56% too low to 31% too high, and four disputed or doubtful measurements were missed by factors of 2 to 9.", "known_errors": "Cells' barriers scatter by a median 21% of their mean. A missed chain leaves a barrier too high, and a missed site too low. Searched twice as hard from another seed, 11 barriers under 2.8 eV moved by a mean of 7% (37% at worst). Higher ones are usually too high: 11 moved by a mean of 12% (39% at worst), mostly downwards. The RPA, at r²SCAN's structures, differed from 113 full shells' barriers by a mean of 4%, and VASP's r²SCAN from 14 barriers by 1%. In cells four times as large, 9 barriers at charge +1 moved by a mean of 1.4%, and 3 other saddles weren't found again. Real films have rarer and deeper traps, and other defects, than a few small cells do.", "film_alone": {"atoms_in_a_cell": {"Si": 28, "B": 24, "N": 54, "C": 8, "H": 10}, "density_g_per_cm3": 2.4, "r²SCAN_permittivity_at_Γ_as_a_median_of_three_cells": {"static": 6.78, "optical": 3.76}, "gap_at_Γ_eV": {"r²SCAN": 2.57, "r²SCAN+rVV10": 2.55, "PBEsol": 2.1, "HSE06": 3.32, "DD-PBE0": 4.23}, "flaws_summed_over_these_cells": {"Si with 3 bonds": 1, "Si with 5 bonds": 1, "B with 2 bonds": 1, "N with 4 bonds": 4, "C with 3 bonds": 2, "N with 2 bonds": 1, "B with 4 bonds": 2}}, "definitions": "A cell's barrier is the highest top on the lowest chain of hops found that takes the guest from its lowest site to a site at least 10 Å away, and counts from the lowest site. The search, in r²SCAN, pulled the guest from the low sites in many directions, ran elastic bands between some of them, converged the saddles that mattered, and relaxed to both sides of each. The other methods were run only at the first site and r²SCAN's one or two highest tops, so they can miss their own highest. It's that atom's own barrier, with no field and no other defect. The charge is the whole cell's, and the barrier has no correction for its images. The film's strain energy is that of its atoms as they stand, with the guest taken away, over the untouched film. Its lasting change compares the last site with the first, each emptied and relaxed. Two of the film's atoms count as bonded up to 0.33 Å over their covalent radii's sum, unless both are Si, Ge, B or P and they share two or more N, O or C neighbours. A bond is listed as broken or made only if their distance also changes by over 0.5 Å, and a metal's contacts with metals, Si or Ge aren't listed.", "this_charge's_mean_energy_over_the_stablest_at_mid-gap_eV": {"r²SCAN": 0.0, "HSE06": 0.0}, "mean_barrier_eV": {"r²SCAN": 3.08, "r²SCAN+rVV10": 3.1, "PBEsol": 2.96, "HSE06": 3.16, "DD-PBE0": 3.19}, "methods_spread_percent_of_r²SCAN's": 7, "methods_agree_on_the_cells'_order": true, "rates": {"about": "log₁₀ of the rate a second of such a move, from each method's mean barrier, with an assumed prefactor of 10¹³ a second, no field, and the film and the charge unchanged. An error of 0.2 eV is 1.5 powers of ten at 400 °C.", "100 °C": {"r²SCAN": -28.6, "r²SCAN+rVV10": -28.9, "PBEsol": -27.0, "HSE06": -29.7, "DD-PBE0": -30.1, "r²SCAN's_slowest_and_fastest_cells": [-33.6, -24.8]}, "400 °C": {"r²SCAN": -10.1, "r²SCAN+rVV10": -10.2, "PBEsol": -9.2, "HSE06": -10.7, "DD-PBE0": -10.9, "r²SCAN's_slowest_and_fastest_cells": [-12.8, -8.0]}}, "by_cell": {"cell 1": {"search": "8 paths that a learned potential proposed, 812 pulls (169 of them drawing together atoms of the film that had lost a bond) and 20 bands met 169 sites and 74 converged saddles, in 31,889 force calls, of which the last 7,152 gained little or nothing.", "barrier_eV": {"r²SCAN": 3.0, "r²SCAN+rVV10": 3.0, "PBEsol": 2.74, "HSE06": 3.05, "DD-PBE0": 3.09}, "r²SCAN": {"lowest_site": {"film's_bonds_changed": {"broken": {"Si–N": 4, "B–C": 1}, "made": {"Si–C": 1, "Si–N": 2, "B–N": 1}}, "neighbours_Å": "N 2.03, N 2.04, N 2.08, N 2.27, N 2.50, Si 2.86", "guest's_Bader_charge_e": 1.71, "cell's_moment_μB": 0, "film's_strain_energy_eV": 3.68, "atoms_within_3.6_Å_of_the_guest_xyz": "N 0.50 -1.58 1.18; N 0.04 0.95 -1.81; N 0.84 1.51 1.15; N -1.89 1.18 0.44; H 1.03 0.99 2.01; N 2.03 -0.72 -1.26; H 1.49 -1.52 -1.58; Si -0.79 2.28 1.23; Si -0.95 -0.12 -2.53; Si 1.70 0.75 -2.11; Si -1.94 -1.84 -1.04; B -0.42 -2.55 1.48; Si 2.37 2.13 0.49; Si 2.02 -1.76 1.88; N -1.12 -3.12 0.23; N 2.40 2.07 -1.21; N -0.39 0.20 3.55; H -0.72 -0.75 3.44"}, "highest_top": {"distance_from_the_lowest_site_Å": 9.6, "film's_bonds_changed_since_then": {"broken": {"Si–N": 1, "B–N": 1}, "made": {"Si–N": 2, "B–N": 2, "B–C": 1}}, "neighbours_Å": "N 2.02, N 2.45, N 2.65, B 2.73", "guest's_Bader_charge_e": 1.74, "cell's_moment_μB": 0, "film's_strain_energy_eV": 2.83, "atoms_within_3.6_Å_of_the_guest_xyz": "N -0.09 1.72 -1.06; N 1.23 -1.54 -1.47; B 1.01 1.42 -1.95; N 0.28 -2.17 1.50; B 0.82 -1.06 2.38; N -0.24 -0.09 2.72; H -0.73 -2.25 1.64; B 2.35 -1.71 -0.43; H -1.18 -0.48 2.65; N 3.09 -0.57 -0.01; B 1.63 -0.65 -2.68; N 2.35 1.66 -1.43; B -2.58 -0.51 -2.04; N -3.05 0.74 -1.51; C 0.88 0.55 -3.36; Si -1.03 3.10 -1.46; N 1.24 3.23 0.91; B 1.00 -3.01 -1.68"}, "hops": [{"top_eV": 1.17, "neighbours_at_the_top_Å": "N 2.03, N 2.03, N 2.10, N 2.37, Si 2.90", "next_site_eV": 0.55, "neighbours_there_Å": "N 2.04, N 2.05, N 2.14, N 2.33, Si 2.89", "guest_moves_Å": 0.4, "film's_largest_move_Å": 1.5, "lesser_sites_passed": 3}, {"top_eV": 2.99, "neighbours_at_the_top_Å": "N 1.99, N 2.00, N 2.16, N 2.48", "next_site_eV": 1.99, "neighbours_there_Å": "N 2.20, N 2.25, N 2.27, N 2.30, N 2.34", "guest_moves_Å": 5.3, "film's_largest_move_Å": 1.1, "lesser_sites_passed": 3}, {"top_eV": 2.7, "top_is": "the highest point of a pull or a band, as no saddle converged", "neighbours_at_the_top_Å": "N 2.04, N 2.04, N 2.66", "next_site_eV": 2.4, "neighbours_there_Å": "N 2.08, N 2.08, N 2.13", "guest_moves_Å": 1.9, "film's_largest_move_Å": 0.4}, {"top_eV": 2.78, "neighbours_at_the_top_Å": "N 2.05, N 2.20, N 2.47", "next_site_eV": 2.42, "neighbours_there_Å": "N 2.03, N 2.10, N 2.25, N 2.65", "guest_moves_Å": 2.1, "film's_largest_move_Å": 1.1}, {"top_eV": 2.93, "neighbours_at_the_top_Å": "N 2.05, C 2.19", "next_site_eV": 1.48, "neighbours_there_Å": "N 2.06, N 2.08, N 2.27, C 2.58", "guest_moves_Å": 4.4, "film's_largest_move_Å": 1.2, "lesser_sites_passed": 2}, {"top_eV": 3.0, "neighbours_at_the_top_Å": "N 2.02, N 2.45, N 2.65, B 2.73", "next_site_eV": 2.37, "neighbours_there_Å": "N 2.04, N 2.21, N 2.26, B 2.40", "guest_moves_Å": 3.0, "film's_largest_move_Å": 0.8}], "film's_bonds_changed_at_the_end": {"broken": {"Si–N": 1, "B–N": 1}, "made": {"Si–N": 2, "B–N": 1, "B–C": 1}}, "lasting_change_in_the_film_eV": -0.09}}, "cell 2": {"search": "12 paths that a learned potential proposed, 312 pulls (74 of them drawing together atoms of the film that had lost a bond) and 6 bands met 108 sites and 70 converged saddles, in 14,218 force calls, of which the last 7,478 gained little or nothing.", "barrier_eV": {"r²SCAN": 2.8, "r²SCAN+rVV10": 2.82, "PBEsol": 2.64, "HSE06": 2.83, "DD-PBE0": 2.84}, "r²SCAN": {"lowest_site": {"film's_bonds_changed": {"broken": {"Si–N": 2, "B–N": 1}, "made": {"Si–N": 1}}, "neighbours_Å": "N 1.99, N 2.05, H 2.26, N 2.30, N 2.31", "guest's_Bader_charge_e": 1.73, "cell's_moment_μB": 0, "film's_strain_energy_eV": 2.33, "atoms_within_3.6_Å_of_the_guest_xyz": "N -0.10 -1.63 1.15; N 1.25 1.62 0.07; H -0.56 2.17 -0.35; N -1.40 1.67 -0.72; N 1.65 -0.65 -1.48; Si 2.28 1.03 -1.16; B 0.79 -2.63 0.69; H 1.34 -0.75 -2.44; B 1.80 2.26 1.20; N 2.27 -2.34 0.65; Si -1.17 -2.13 2.36; B -1.50 1.04 2.92; Si -2.75 2.03 0.36; N -2.46 1.55 1.95; Si 2.69 -2.04 -0.97"}, "highest_top": {"distance_from_the_lowest_site_Å": 5.1, "film's_bonds_changed_since_then": "none", "neighbours_Å": "N 1.89, N 2.06, N 2.07, B 2.18, N 2.21, Si 2.51, N 2.65", "guest's_Bader_charge_e": 1.72, "cell's_moment_μB": 0, "film's_strain_energy_eV": 3.11, "atoms_within_3.6_Å_of_the_guest_xyz": "N -1.88 0.13 -0.02; N 1.40 -1.51 0.07; N 1.73 0.93 0.64; B 2.14 -0.23 -0.33; N -0.64 -1.71 -1.25; B -1.92 -1.12 -0.57; Si 0.65 2.42 0.18; B 0.33 -2.47 -0.42; N -0.84 2.24 1.14; H -1.06 -1.82 1.74; N 0.36 2.26 -1.53; Si -2.42 1.62 0.44; N -1.33 0.24 -3.03; N 3.11 -0.07 -1.32; Si -0.97 -1.41 -2.93; N -0.90 -1.89 2.74; H -2.19 0.60 -2.63; B 3.13 1.46 0.65; Si 2.42 -2.22 1.33"}, "hops": [{"top_eV": 0.98, "neighbours_at_the_top_Å": "N 1.98, N 1.98, B 2.62", "next_site_eV": 0.73, "neighbours_there_Å": "N 1.99, N 2.00, N 2.19, N 2.41", "guest_moves_Å": 0.3, "film's_largest_move_Å": 2.3, "lesser_sites_passed": 1}, {"top_eV": 1.84, "neighbours_at_the_top_Å": "N 1.94, N 2.09, N 2.25, N 2.37, B 2.42, N 2.58", "next_site_eV": 0.65, "neighbours_there_Å": "N 1.99, N 2.09, N 2.12, N 2.19", "guest_moves_Å": 3.1, "film's_largest_move_Å": 1.3}, {"top_eV": 1.27, "neighbours_at_the_top_Å": "N 2.12, N 2.25, N 2.27, N 2.37, N 2.40, N 2.42, B 2.44, Si 2.57", "next_site_eV": 1.01, "neighbours_there_Å": "N 2.04, N 2.09, N 2.10, N 2.15, B 2.38, N 2.62", "guest_moves_Å": 2.2, "film's_largest_move_Å": 1.2}, {"top_eV": 2.8, "neighbours_at_the_top_Å": "N 1.89, N 2.06, N 2.07, B 2.18, N 2.21, Si 2.51, N 2.65", "next_site_eV": 0.7, "neighbours_there_Å": "N 2.01, N 2.13, N 2.21, N 2.30, N 2.36", "guest_moves_Å": 3.0, "film's_largest_move_Å": 1.3, "lesser_sites_passed": 2}, {"top_eV": 2.64, "neighbours_at_the_top_Å": "H 2.06, N 2.30, N 2.35, N 2.39, N 2.59", "next_site_eV": 2.08, "neighbours_there_Å": "N 2.19, N 2.19, N 2.26, N 2.56", "guest_moves_Å": 4.2, "film's_largest_move_Å": 1.3, "lesser_sites_passed": 1}, {"top_eV": 2.38, "neighbours_at_the_top_Å": "N 2.01, N 2.04, N 2.72", "next_site_eV": 0.94, "neighbours_there_Å": "N 2.18, N 2.25, N 2.25, N 2.28, N 2.44", "guest_moves_Å": 2.7, "film's_largest_move_Å": 0.9}], "film's_bonds_changed_at_the_end": {"made": {"Si–N": 1, "B–N": 1}}, "lasting_change_in_the_film_eV": 0.35}}, "cell 3": {"search": "11 paths that a learned potential proposed, 309 pulls (62 of them drawing together atoms of the film that had lost a bond) and 15 bands met 109 sites and 59 converged saddles, in 13,353 force calls, of which the last 7,311 gained little or nothing.", "barrier_eV": {"r²SCAN": 3.45, "r²SCAN+rVV10": 3.48, "PBEsol": 3.49, "HSE06": 3.61, "DD-PBE0": 3.63}, "r²SCAN": {"lowest_site": {"film's_bonds_changed": {"broken": {"Si–N": 3, "B–C": 2}, "made": {"Si–N": 2, "Si–B": 1, "B–N": 2, "B–C": 1}}, "neighbours_Å": "N 2.12, N 2.12, C 2.33, N 2.46, B 2.50", "guest's_Bader_charge_e": 1.72, "cell's_moment_μB": 0, "film's_strain_energy_eV": 1.01, "atoms_within_3.6_Å_of_the_guest_xyz": "N -0.43 0.20 -2.06; N 0.95 -1.68 -0.88; C 1.89 0.73 1.14; N 0.05 2.43 0.41; B 1.50 1.98 0.30; B 0.15 -1.32 -2.16; N -2.30 1.00 1.17; N -1.09 -2.37 1.05; Si -0.96 2.14 1.76; Si 0.42 -3.01 0.16; Si 1.23 0.19 2.78; N -2.24 1.85 -1.12; Si -2.13 0.56 -2.30; Si -0.98 3.04 -0.88; N -0.14 1.33 3.09; B 0.21 0.78 -3.27; Si 2.71 -1.62 -1.21; N 0.38 -1.31 3.13; B -3.00 1.75 0.12; Si -1.21 -1.74 2.76; B 1.30 2.49 -2.22; B 3.17 1.25 -1.14"}, "highest_top": {"distance_from_the_lowest_site_Å": 3.3, "film's_bonds_changed_since_then": "none", "neighbours_Å": "N 1.96, N 2.00, N 2.26, N 2.39, Si 2.44, B 2.44, Si 2.47, N 2.51, C 2.70", "guest's_Bader_charge_e": 1.71, "cell's_moment_μB": 0, "film's_strain_energy_eV": 2.84, "atoms_within_3.6_Å_of_the_guest_xyz": "N -1.47 0.59 1.15; N 0.02 -1.74 -0.99; N 0.88 1.35 1.59; H -1.14 0.24 2.05; N 1.64 0.15 -1.74; Si -0.57 2.26 0.73; B 2.13 0.68 0.99; Si 1.84 -1.37 -0.90; N 2.24 -0.81 0.79; H -0.24 -2.60 -0.52; C 0.16 2.55 -0.88; Si -1.41 -1.20 -2.07; Si 1.86 1.83 -1.16; N -2.82 -0.64 -1.00; Si -3.04 0.09 0.64; N -0.81 0.10 -3.03; N 3.02 1.41 0.06; Si 0.90 0.18 -3.33"}, "hops": [{"top_eV": 3.45, "neighbours_at_the_top_Å": "N 1.96, N 2.00, N 2.26, N 2.39, Si 2.44, B 2.44, Si 2.47, N 2.51, C 2.70", "next_site_eV": 1.77, "neighbours_there_Å": "N 2.01, N 2.09, N 2.13, N 2.24", "guest_moves_Å": 4.6, "film's_largest_move_Å": 1.5, "lesser_sites_passed": 1}, {"top_eV": 2.81, "neighbours_at_the_top_Å": "N 2.06, N 2.11, N 2.63", "next_site_eV": 1.89, "neighbours_there_Å": "N 2.17, N 2.21, N 2.29, N 2.30", "guest_moves_Å": 3.8, "film's_largest_move_Å": 1.5, "lesser_sites_passed": 3}, {"top_eV": 3.44, "neighbours_at_the_top_Å": "H 2.00, N 2.01, N 2.10", "next_site_eV": 1.74, "neighbours_there_Å": "N 2.15, N 2.25, N 2.26, N 2.38, B 2.50, N 2.64, Si 2.74", "guest_moves_Å": 3.0, "film's_largest_move_Å": 1.5}, {"top_eV": 2.16, "neighbours_at_the_top_Å": "N 2.07, N 2.26, N 2.27, H 2.28", "next_site_eV": 2.06, "neighbours_there_Å": "N 2.15, H 2.23, N 2.33, N 2.40", "guest_moves_Å": 2.1, "film's_largest_move_Å": 0.9}], "film's_bonds_changed_at_the_end": {"broken": {"B–N": 1}}, "lasting_change_in_the_film_eV": 0.21}}}, "doubts": ["Some of these results are doubtful; see the notes after them."], "notes_on_the_results": {"doubts": ["At the lowest site in cell 1, the guest binds to or undoes a flaw of the cell's own (N with 4 bonds, Si with 3 bonds, Si with 5 bonds), which may hold some of the charge, and may be rarer in a real film.", "At the lowest site in cell 2, the guest binds to or undoes a flaw of the cell's own (N with 4 bonds), which may hold some of the charge, and may be rarer in a real film.", "At the lowest site in cell 3, the guest binds to or undoes a flaw of the cell's own (N with 4 bonds), which may hold some of the charge, and may be rarer in a real film."]}, "run_times": ["further relaxations at one charge, in r²SCAN at the searches' cutoff, in our DFT code, 3 runs (125 atoms): 638 to 1,475 s each on 8 vCPUs (AMD EPYC, Intel Xeon).", "a stretch of the search for hops, in r²SCAN at the searches' cutoff, in our DFT code, 11 runs (125 atoms): 794 to 7,694 s each on 16 vCPUs (AMD EPYC, AMD EPYC 9755, Intel Xeon).", "searches for saddles and their ends with a learned potential, and not DFT, 6 runs (125 atoms): 527 to 829 s each on one shared H100.", "saddles from proposed paths, in r²SCAN at the searches' cutoff, in our DFT code, 3 runs (125 atoms): 8,308 to 18,013 s each on 8 vCPUs (Intel Xeon).", "single points in r²SCAN, with the search for lower states, in our DFT code, 12 runs (124 to 125 atoms): 109 to 1,455 s each on 8 vCPUs (AMD EPYC 9755, Intel Xeon).", "single points in r²SCAN, then r²SCAN+rVV10, then PBEsol, with the search for lower states, in our DFT code, 9 runs (125 atoms): 121 to 259 s each on 8 vCPUs (Intel Xeon).", "single points in HSE06, then DD-PBE0, with the search for lower states, in our DFT code, 9 runs (125 atoms): 14 to 31 s each on one H100.", "relaxations of the film with the guest taken out, in r²SCAN at the searches' cutoff, in our DFT code, 3 runs (124 atoms): 318 to 1,201 s each on 4 vCPUs (Intel Xeon).", "bands that could complete a lower chain, in r²SCAN at the searches' cutoff, in our DFT code (125 atoms): 39 s on one H100."]}